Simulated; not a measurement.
{"formula": "Li4MnWO6", "space_group": "C2", "property": "relaxed structure and formation energy", "method": {"name": "r²SCAN+U (U = 1.7 eV on Mn and 3 eV on W)", "program": "dft", "known_error": "On oxides and halides with a U in our tests, it missed measured formation enthalpies by 0.03 eV per atom and volumes by 1% on average. Its competing phases and elements may have used any of our builds. Put on one zero, their energies agreed within 0.13 meV per atom in nine of ten, but about one magnetic run in fifty ended in another state."}, "notes": ["A learned potential took the relaxation's first steps, and DFT finished it. No distortion of lower symmetry was looked for, except any that an order of spins or orbitals brings, so the crystal may be unstable against one.", "The values with spin–orbit coupling rest on a further run, with no atom moved and the spins started along c. All the others leave it out.", "The hull is built from a list of measured and predicted phases of these elements, in the same method. Most of those were relaxed by a learned potential and then loosely by DFT, which in a few left the potential's cell as it was.", "The energies of the metals with a U, and of O₂, F₂ and Cl₂, each have a shift that is fitted to measured formation enthalpies.", "A label such as Li1 counts that element's sites, in the structure's order.", "The formation energy is relative to bcc Li, Mn's fitted energy, W's fitted energy and O₂'s fitted energy.", "Our list of phases has no other structure of this formula, so none was compared.", "The formation energy isn't corrected for spin–orbit coupling.", "In our tests on oxides of divalent Mn or Ni, the gap in r²SCAN with a U was mostly too narrow, by up to 1.8 eV.", "r²SCAN+U can choose the wrong magnetic order, or give one to a crystal that really has none."], "caution": "Some of these results are doubtful; see the notes after them.", "structure": {"cell": {"a": 5.234, "b": 9.005, "c": 5.121, "beta": 110.54}, "sites": [["Li", "2a", 0, 0, 0], ["Li", "2a", 0, 0.3164, 0], ["Li", "2a", 0, 0.656, 0], ["Li", "2b", 0, 0.1585, 0.5], ["Mn", "2b", 0, 0.8263, 0.5], ["W", "2b", 0, 0.4919, 0.5], ["O", "4c", 0.2257, 0.4951, 0.2739], ["O", "4c", 0.2276, 0.3417, 0.7367], ["O", "4c", 0.2305, 0.6447, 0.7375]], "relaxed_in": "r²SCAN+U (U = 1.7 eV on Mn and 3 eV on W)", "before_relaxation": {"source": "a calculated one from the Open Quantum Materials Database", "space_group": "C2", "cell": {"a": 5.156, "b": 8.896, "c": 5.083, "beta": 110.14}, "sites": [["Li", "2a", 0, 0, 0], ["Li", "2a", 0, 0.3177, 0], ["Li", "2a", 0, 0.6636, 0], ["Li", "2b", 0, 0.1607, 0.5], ["Mn", "2b", 0, 0.8278, 0.5], ["W", "2b", 0, 0.4936, 0.5], ["O", "4c", 0.2287, 0.4974, 0.2676], ["O", "4c", 0.2297, 0.3397, 0.7421], ["O", "4c", 0.2366, 0.6479, 0.7396]]}}, "values": {"formation_energy_eV_per_atom": -2.269, "energy_above_hull_meV_per_atom": 37, "band_gap_eV": 1.88, "gap_is_direct": false, "least_direct_gap_eV": 1.96, "density_g_per_cm3": 5.33, "volume_Å3_per_atom": 9.42, "magnetic_order": "ferromagnetic", "kind_of_order_is_decided_in_this_method": false, "net_moment_μB_per_formula_unit": 5.0, "band_gap_with_spin_orbit_eV": 1.78, "dimensions_of_bonding": 3, "is_polar": true, "nearest_neighbours_Å": {"W–O": 1.92, "Li–O": 2.04, "Mn–O": 2.13}, "neighbours": {"Li1, Li2 and Li3": "6 O at 2.04 to 2.33 Å [LiO₆ octahedron, uneven bonds, angles 79 to 101°]", "Li4": "6 O (2 at 2.10, 2 at 2.14 and 2 at 2.17 Å) [LiO₆ octahedron, angles 79 to 96°]", "Mn": "6 O (2 at 2.13, 2 at 2.14 and 2 at 2.18 Å) [MnO₆ octahedron, angles 79 to 96°]", "W": "6 O (4 at 1.92 and 2 at 1.95 Å) [WO₆ octahedron]", "O1, O2 and O3": "1 W at 1.92 to 1.95 Å, 4 Li at 2.04 to 2.33 Å and 1 Mn at 2.13 to 2.18 Å"}, "shortest_distances_of_other_pairs_Å": {"Li–Li": 2.85, "Li–W": 2.95, "Li–Mn": 2.95, "Mn–W": 3.01}, "lowest_mixture_of_other_formulas": [{"formula": "Li4WO5", "space_group": "P-1", "share_of_atoms": 0.833, "formation_energy_eV_per_atom": -2.373, "structure_is_by_analogy": true}, {"formula": "MnO", "space_group": "Fm-3m", "share_of_atoms": 0.167, "formation_energy_eV_per_atom": -1.97, "structure_is_from": "the Materials Project"}], "energy_above_that_mixture_meV_per_atom": 37}, "notes_on_the_results": {"notes": ["Another state ties with parallel spins, which are shown by convention.", "Through their 6 O, Li1 to Li3 each share edges with 8 Li, 2 Mn and 2 W, and corners with 2 Li (Li–O–Li 169 to 172°), 2 Mn and 2 W. Through its 6 O, Li4 shares edges with 6 Li, 3 Mn and 3 W, and corners with 6 Li (Li–O–Li 169 to 172°). Through its 6 O, Mn shares edges with 9 Li and 3 W, and corners with 6 Li. Through its 6 O, W shares edges with 9 Li and 3 Mn, and corners with 6 Li.", "The magnetic order is undecided, since the lowest states are too close to rank with confidence.", "Occupations of the d shells' natural orbitals, out of 1 for each spin, with U = 1.7 eV on Mn and 3 eV on W: Mn, majority 1.00 × 2, 0.99 × 2, 0.98 and minority 0.11, 0.10, 0.04 × 2, 0.03; W, majority 0.40 × 2, 0.35 × 3 and minority 0.40 × 2, 0.33 × 3.", "The band gap runs from the top of the valence bands at a point near k = (0.38, 0.02, −0.53) in the majority spin to the bottom of the conduction bands at the zone-boundary point k = (0.5, 0.5, −0.5) in the other. The least direct gap within one spin lies at the zone-boundary point k = (0, 1, 0). Here k is in the reciprocal axes of the conventional cell."]}, "run_times": {"relaxation_and_ground_state": ["The learned potential PET-OMat, first guess at the structure, which DFT may not use (12 atoms): 13 s on 4 vCPUs (AMD EPYC).", "r²SCAN+U single point, 8 runs (spin-polarised): from 6 s (12 atoms, 96 k-points, light settings) to 13 s (24 atoms, 48 k-points, light settings) on 4 vCPUs (AMD EPYC), summing to 68 s.", "r²SCAN+U single point, 6 runs (spin-polarised): from 7 s (24 atoms, 48 k-points, light settings) to 19 s (12 atoms, 392 k-points) on 16 vCPUs, summing to 77 s.", "r²SCAN+U relaxation (12 atoms, 100 k-points, spin-polarised, 7 steps): 7 s on 16 vCPUs (AMD EPYC).", "r²SCAN+U single point with band energies, 3 runs (12 atoms, 392 k-points, spin-polarised): from 10 s (bands at 36 k-points) to 31 s (bands at 154 k-points) on 16 vCPUs, summing to 68 s.", "r²SCAN+U single point with band energies (12 atoms, 60 k-points, bands at 14 k-points, spin-polarised): 8 s on 4 vCPUs (AMD EPYC).", "r²SCAN+U+SOC single point with band energies (12 atoms, 60 k-points, bands at 14 k-points): 6 s on 16 vCPUs (AMD EPYC).", "Together these used 48 vCPU-minutes."]}}